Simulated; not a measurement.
{"formula": "Mo3Te4S2", "space_group": "P3m1", "property": "phonon spectrum", "method": {"name": "harmonic phonons by finite displacements in r²SCAN+rVV10", "program": "Our DFT code for the forces and phonopy 4.13 for the interpolation, with our own scripts for the force constants and sums", "known_error": "In our tests of r²SCAN, 11 of 136 crystals with a measured structure had an imaginary mode, and in 7 crystals whose lowest mode was at 20i to 73i cm⁻¹, VASP's lay within 9 cm⁻¹ of it."}, "notes": ["The force constants are from frozen waves at 4 distinct wavevectors, on a superlattice that is at least 6 Å across. The softest waves were calculated again with more k-points.", "The electrons are smeared by 0.15 eV, which weakens any anomaly that comes from the Fermi surface.", "The zone's boundary is listed only where a wave doubles the cell.", "In a metal an imaginary mode can depend on the functional: in our test on a compound without moments, one of about 70i cm⁻¹ in r²SCAN was a real 75 in PBEsol.", "The k-points can move a metal's low modes far: in our tests a denser mesh raised one by half in one metal, and made a large imaginary one real in another.", "The dispersion's lines are in the reciprocal axes of the conventional cell, and run from Γ up to the wave that doubles the primitive cell. A point with * is interpolated, which is least sure for the lowest branches, and can make a real mode imaginary. On a superlattice under 10 Å across, a low mode with * can be off by half or more, as one was in our test of HfVGe.", "A negative frequency is an imaginary one.", "The values leave out spin–orbit coupling."], "caution": "Some of these results are doubtful; see the notes after them.", "structure": {"cell": {"a": 3.405, "c": 21.1}, "sites": [["Mo", "1a", 0, 0, 0], ["Mo", "1a", 0, 0, 0.344], ["Mo", "1b", "1/3", "2/3", 0.6572], ["Te", "1a", 0, 0, 0.5696], ["Te", "1a", 0, 0, 0.7448], ["Te", "1b", "1/3", "2/3", 0.0876], ["Te", "1b", "1/3", "2/3", 0.9124], ["S", "1b", "1/3", "2/3", 0.2735], ["S", "1b", "1/3", "2/3", 0.4146]], "relaxed_in": "r²SCAN+rVV10", "starting_structure": "a calculated one from the Alexandria database"}, "values": {"has_imaginary_modes": true, "most_imaginary_frequency_cm-1": -10, "most_imaginary_at": "A", "highest_frequency_cm-1": 425, "optical_frequencies_at_gamma_cm-1": [7, 7, 22, 22, 30, 40, 119, 119, 120, 120, 174, 177, 241, 241, 241, 241, 254, 254, 295, 297, 335, 335, 391, 425], "frequencies_at_zone_boundary_cm-1": {"A": [-10, -10, 14, 14, 16, 21, 21, 22, 42, 120, 120, 120, 120, 174, 177, 241, 241, 241, 241, 254, 254, 295, 297, 335, 335, 390, 425], "M": [85, 87, 94, 98, 118, 121, 137, 138, 140, 146, 159, 162, 178, 178, 201, 240, 241, 248, 249, 260, 269, 269, 285, 304, 309, 326, 373], "L": [85, 87, 94, 98, 118, 121, 137, 138, 140, 146, 159, 162, 178, 178, 201, 240, 241, 248, 249, 260, 269, 269, 285, 304, 309, 326, 373]}, "dispersion_cm-1": {"(ζ, 0, 0)": {"ζ = 0": [0, 0, 0, 7, 7, 22, 22, 30, 40, 119, 119, 120, 120, 174, 177, 241, 241, 241, 241, 254, 254, 295, 297, 335, 335, 391, 425], "ζ = 1/4*": [59, 62, 74, 75, 85, 88, 90, 93, 129, 130, 137, 148, 150, 162, 163, 241, 241, 248, 249, 257, 273, 282, 283, 321, 323, 381, 384], "ζ = 1/2": [85, 87, 94, 98, 118, 121, 137, 138, 140, 146, 159, 162, 178, 178, 201, 240, 241, 248, 249, 260, 269, 269, 285, 304, 309, 326, 373]}, "(ζ, ζ, 0)": {"ζ = 0": [0, 0, 0, 7, 7, 22, 22, 30, 40, 119, 119, 120, 120, 174, 177, 241, 241, 241, 241, 254, 254, 295, 297, 335, 335, 391, 425], "ζ = 1/3*": [89, 89, 122, 123, 126, 127, 150, 150, 154, 158, 159, 163, 163, 197, 201, 238, 239, 252, 252, 266, 266, 273, 278, 282, 304, 312, 370], "ζ = 1/2": [85, 87, 94, 98, 118, 121, 137, 138, 140, 146, 159, 162, 178, 178, 201, 240, 241, 248, 249, 260, 269, 269, 285, 304, 309, 326, 373]}, "(0, 0, ζ)": {"ζ = 0": [0, 0, 0, 7, 7, 22, 22, 30, 40, 119, 119, 120, 120, 174, 177, 241, 241, 241, 241, 254, 254, 295, 297, 335, 335, 391, 425], "ζ = 1/4*": [-8, -8, 10, 12, 12, 21, 21, 27, 41, 119, 119, 120, 120, 174, 177, 241, 241, 241, 241, 254, 254, 295, 297, 335, 335, 390, 425], "ζ = 1/2": [-10, -10, 14, 14, 16, 21, 21, 22, 42, 120, 120, 120, 120, 174, 177, 241, 241, 241, 241, 254, 254, 295, 297, 335, 335, 390, 425]}}, "density_of_states": {"bin_width_cm-1": 25, "percent_of_modes": [0, 2, 4, 12, 8, 11, 14, 2, 1, 12, 12, 7, 6, 3, 2, 3, 0], "percent_imaginary": "<0.1"}, "mean_frequency_cm-1": null, "zero_point_energy_meV_per_atom": null, "vibrational_entropy_J_per_K_mol_atoms": null, "isochoric_heat_capacity_J_per_K_mol_atoms": null}, "ground_state": {"method": "r²SCAN+rVV10", "program": "our DFT code", "energy_above_hull_meV_per_atom": 85, "magnetic_order": "none"}, "notes_on_the_results": {"notes": ["There are imaginary modes at 1 of the 4 wavevectors that were calculated. The lowest calculated mode is 10i cm⁻¹ at A. It has 49% of its kinetic energy on Te, 38% on Mo and 13% on S, and moves the atoms mostly perpendicular to c. So the crystal, as calculated, would probably distort at 0 K, unless zero-point motion prevents it. Heat can make such a structure stable, which harmonic phonons can't show.", "The sums over the modes don't count as values, since they need every mode to be real. With every imaginary mode taken as a real one of the same size, the sums over the zone give a mean frequency of 195 cm⁻¹, a zero-point energy of 36.3 meV per atom, and at 298 K an entropy of 30.8 and a heat capacity of 22.9 J/(K·mol of atoms). The lowest gap in the spectrum runs from 203 to 238 cm⁻¹.", "It's calculated as a metal, without LO–TO splitting, so if the real crystal has a gap, the top of each band of modes may be too low.", "The remaining notes are on the crystal's structure and ground state.", "The ground state's bands, in r²SCAN+rVV10, touch or overlap only slightly, and that functional can close a real gap."]}, "run_times": {"this_property": ["Our DFT code, r²SCAN+rVV10 single point (9 atoms, 384 k-points): 15 s on 4 vCPUs (AMD EPYC).", "Our DFT code, r²SCAN+rVV10 single point, 73 runs: from 17 s (9 atoms, 384 k-points) to 1.9 min (18 atoms, 324 k-points) on 16 vCPUs, summing to 54 min.", "phonopy, phonon spectrum and thermal properties from given force constants (9 atoms): 1 s on 4 vCPUs (Intel Xeon).", "phonopy, phonon density of states from given force constants (9 atoms): 1 s on 4 vCPUs (Intel Xeon).", "phonopy, phonon dispersion from given force constants (9 atoms): 1 s on 4 vCPUs (Intel Xeon).", "Together these used 14 vCPU-hours."]}}